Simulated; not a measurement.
{"formula": "PtI3", "space_group": "C2/c", "property": "point defect", "of": {"defect": "Pt vacancy", "site": ["Pt", "4c", 0.25, 0.25, 0]}, "method": {"name": "r²SCAN+rVV10 supercell at one k-point, searched from several starting structures in PBEsol, corrected for its size, and set against HSE06's band edges", "program": "VASP 6.6.1, with our DFT code for the band edges and the permittivity, and pydefect 0.10.1 for the correction"}, "notes": ["Charges from +4 to −2 were calculated, in a supercell of 48 atoms whose images lie 11.8 Å apart. There, at one mean-value k-point, away from Γ, VASP relaxed 26 defect structures with PBEsol, and then, with r²SCAN+rVV10, the best at each charge that the defect held. A relaxation stops, often at its first step in the second functional, once it is predicted to gain under 4 meV more in the first or 8 meV in the second, and that gain is counted. One that runs out of steps may have up to 50 meV left. The size correction (after Kumagai and Oba) uses a static permittivity of 10 to 24 by axis, from our DFT code's perturbation theory with r²SCAN. That functional gives this crystal a direct gap of only 0.47 eV, so the permittivity is a rough one, from a coarse k-mesh that avoids the points of high symmetry. Of two sites it is on the one that is lowest at a charge of 0, by 0.10 eV in PBEsol. Its other charges were started only there, and on another site its levels may differ.", "Each charge's spin was chosen at a k-point that splits degenerate levels, and in PBEsol unless another came close there, so a higher one may be the true one."], "caution": "Some of these results are doubtful; see the notes after them.", "values": {"stable_charges": null, "transition_levels": null, "formation_energy_with_fermi_level_at_valence_band_top_eV": null, "formation_energy_with_fermi_level_in_mid_gap_eV": null}, "structure": {"cell": {"a": 6.737, "b": 12.034, "c": 13.333, "beta": 100.94}, "sites": [["Pt", "4c", 0.25, 0.25, 0], ["Pt", "4e", 0, 0.595, 0.25], ["I", "8f", 0.1075, 0.246, 0.6208], ["I", "8f", 0.1314, 0.4348, 0.1382], ["I", "8f", 0.1443, 0.0992, 0.1229]], "relaxed_in": "r²SCAN+rVV10", "starting_structure": "a calculated one from the Materials Project"}, "ground_state": {"method": "r²SCAN+rVV10", "program": "our DFT code", "energy_above_hull_meV_per_atom": 0, "magnetic_order": "none"}, "notes_on_the_results": {"notes": ["The band edges are HSE06's, by our DFT code, 1.0 eV apart. Aligned by the mean electrostatic potential, HSE06's valence-band top lies 0.39 eV below r²SCAN+rVV10's, and its conduction-band bottom 0.16 eV above r²SCAN+rVV10's, whose gap is 0.44 eV with the supercell's settings. These values leave out spin–orbit coupling, which narrows the ground state's gap by 0.05 eV. Unless it is said below, a deep level stays put while those edges move, so its depth changes by that edge's shift.", "The defect's levels aren't settled, since at a charge of +4 the whole cell rearranged. Started from the same rearrangement, the perfect supercell gains nothing that matters in PBEsol, so the rearrangement is the defect's own, and reaches too far for this cell.", "The study goes on without counting those runs of the defect, so none of the numbers below is settled. That leaves no calculated state at a charge of +4, though one there may be stable. It may lie far lower, so any formation energy below may be far too high, and any charge beyond those that were calculated is a guess. As the Fermi level rises through the gap, the defect's charge goes from 0 to −2. (0/−2) lies 0.72 eV above the valence-band top and 0.28 eV below the conduction-band bottom. It takes more than one electron at once, and there the charge −1 lies 0.25 eV higher. But the hole at −1 is taken to move with the valence-band top, and those at 0 aren't, in much the same structure, so a negative U isn't shown. But one of the defect's orbitals is on the border between those that move with their band edge and those that don't, which leaves its formation energy unsettled.", "At a charge of 0, with two unpaired electrons and 65% of the atoms' spin on six I, its 6 nearest I (at first 2.63 to 3.09 Å away) move by under 0.05 Å on average. At a charge of −2, its 6 nearest I (at first 2.63 to 3.09 Å away) move by up to 0.3 Å outwards and 0.1 Å inwards.", "Formation energy, not settled: 1.35 eV with the Fermi level in mid-gap (1.35 eV at the valence-band top and 0.78 eV at the conduction-band bottom), with a chemical potential, counted from the element at 0 K, of −0.26 eV for Pt, in equilibrium with solid Pt₇I₁₅ from our own calculations. By these energies the crystal can't form from I₂ at 1000 K and 1 bar (−1.06 eV for I), so the growth that needs the least of that gas is taken, whether or not it is the best.", "At a charge of −1 the defect can capture an electron from the conduction-band bottom, which frees 0.54 eV. Its luminescence isn't settled, since its level (−1/−2) turns on whether one of its orbitals moves with a band edge, which is in doubt, so these numbers are only for information. The atoms then move, by 5.5 amu^½ Å in mass-weighted distance, and give 0.07 eV to phonons, so the emission peaks at 0.47 eV. Of that relaxation, 0.04 eV is the correction for the cell's size, mostly for the ions' polarisation beyond it. The motion and its forces are only those within the cell. They relax too little within the cell for the phonons' energy to be told from noise, but by a classical estimate the band is 0.14 eV wide at half its height at 300 K. As it came, that energy is 13 meV, for a Huang–Rhys factor of 5.3, which is only for information. The two states' parabolas cross 0.83 eV up, which is the classical barrier to capture without light. Any error in HSE06's gap passes into these energies. This capture is at the level (−1/−2), 0.46 eV above the valence-band top and 0.54 eV below the conduction-band bottom. That isn't among the levels above, since the state at a charge of −1 misses being stable by 0.25 eV where it comes nearest. In that state, with one unpaired electron and 61% of the atoms' spin on four I and one Pt, its 6 nearest I (at first 2.63 to 3.09 Å away) move about 0.05 Å outwards.", "At a charge of +4 at least one starting structure didn't settle, or rearranged the whole cell, and is left out. This method has missed carriers that trap themselves on low-spin Co in its oxides, so it may miss one on Pt here, and a level near a band edge may in truth be deeper. That near the conduction-band bottom, and at so high a charge, (0/−2) may not lie in the gap at all, given the error of the correction for the cell's size.", "These further numbers aren't settled. A state at a charge of +4 isn't counted, since the whole cell rearranged, and some of the charge is in a band. If it is counted, then by r²SCAN+rVV10's own states, at +4, +3, +2, +1, 0, −1 and −2, the uncounted state at a charge of +4 misses being stable by 1.46 eV. A carrier in a wide orbital is counted from its band edge there, and moves with it from r²SCAN to HSE06. The energy of so spread a hole depends on the cell. At its one k-point, the perfect crystal's highest filled level lies 0.07 eV below the valence-band top.", "The remaining notes are on the crystal's structure and ground state.", "The ground state's band edges weren't searched for again with spin–orbit coupling, so its gap with that may be too wide.", "In r²SCAN+rVV10, a gap as narrow as this crystal's is often half the real one, or less."], "on_the_method": {"known_error": "This sort of defect wasn't checked systematically, but donors' levels deeper than 0.1 eV were 0.4 eV from measured ones on average, and anion vacancies' 0.6 eV; formation energies were 0.5 eV off for Schottky and Frenkel pairs, nearly all in halides, and a like calculation of neutral oxygen vacancies was 0.8 eV off."}}, "run_times": {"this_property": ["Our DFT code, r²SCAN single point (16 atoms, 24 k-points): 19 s on 4 vCPUs (AMD EPYC).", "Our DFT code, r²SCAN single point (16 atoms, 80 k-points): 18 s on 16 vCPUs (AMD EPYC).", "Our DFT code, r²SCAN single point with band energies, 2 runs (16 atoms, 50 k-points): 17 s (bands at 30 k-points) and 24 s (bands at 75 k-points) on 16 vCPUs (AMD EPYC).", "Our DFT code, r²SCAN single point with band energies (16 atoms, 45 k-points, bands at 4 k-points): 29 s on 4 vCPUs (Intel Xeon).", "Our DFT code, HSE06 single point with band energies (16 atoms, 30 k-points, bands at 10 k-points): 8.9 min on 32 vCPUs (Intel Xeon).", "Our DFT code, r²SCAN DFPT permittivity and Born charges with their ground state (16 atoms, 24 k-points): 7.6 min on 16 vCPUs (AMD EPYC).", "Our DFT code, r²SCAN DFPT Γ-point phonons with their ground state (16 atoms, 24 k-points): 2.6 min on 16 vCPUs (Intel Xeon).", "pydefect, finite-size charge corrections, 30 runs: 1 to 4 s each on 4 vCPUs (AMD EPYC), summing to 71 s.", "Its runs, timed or not, include those on the perfect crystal, and any on an element, but not those behind its hull of competing phases."]}}